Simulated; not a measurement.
{"formula": "LiYGa4", "space_group": "P-6m2", "property": "Bader charges", "method": {"name": "r²SCAN, with Bader's analysis of the density", "program": "our DFT code", "known_error": "In our tests on over 100 crystals, our DFT code's and VASP's mean charges of an element differed by 0.01 e in the median, and by about 0.3 e at most, in perchlorates, where our DFT code's match a calculation with all the electrons."}, "notes": ["Sites are numbered by element in the order of the structure's list, and are given only where an element's atoms differ by 0.05 e or more.", "A Bader charge is not an oxidation state: in a salt it's usually smaller, and in an alloy it also counts how the atoms share the space.", "Our own script averages the atoms' charges, and gives any maximum of the density on a bond between two like atoms of a non-metal or metalloid to those atoms.", "Electrons between the atoms, as in an electride, count as an atom's unless the density has a maximum there."], "structure": {"cell": {"a": 4.297, "c": 6.911}, "sites": [["Li", "1a", 0, 0, 0], ["Y", "1b", 0, 0, 0.5], ["Ga", "2h", "1/3", "2/3", 0.1891], ["Ga", "2i", "2/3", "1/3", 0.2769]], "relaxed_in": "r²SCAN", "starting_structure": "a measured one from the Crystallography Open Database"}, "values": {"mean_charges_e": {"Li": 0.87, "Y": 1.56, "Ga": -0.61}, "charges_of_unlike_sites_e": {"Ga1": -0.53, "Ga2": -0.69}, "mean_basin_volumes_Å3": {"Li": 3.7, "Y": 16.2, "Ga": 22.6}}, "ground_state": {"method": "r²SCAN", "program": "our DFT code", "energy_above_hull_meV_per_atom": 0, "magnetic_order": "none"}, "run_times": {"this_property": ["Our DFT code, r²SCAN single point with Bader charges (6 atoms, 1,008 k-points): 14 s on 4 vCPUs (AMD EPYC)."]}}